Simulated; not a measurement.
{"formula": "BaCr10O15", "space_group": "Cmce", "property": "effective masses", "method": {"name": "r²SCAN+U without spin–orbit coupling or phonons, as the bare bands' conductivity masses, averaged over each edge's carriers at 300 K", "program": "The DFT code and BoltzTraP2 26.3.1"}, "notes": ["A carrier's mass is the harmonic mean over directions.", "The distance to the next band is the least at one k-point, among the states within 0.1 eV of the edge.", "The masses are averaged over magnetic domains.", "The moments are held in their order, which a real crystal may have lost at 300 K. Another order, even of nearly the same energy, can halve or double a heavy mass.", "These masses can depend strongly on the U, and with the same U two codes differed by a quarter in one of our tests. Real carriers in such a crystal may hop as small polarons, which are left out.", "The remaining notes are on the crystal's structure and ground state.", "In our tests on oxides, the gap in r²SCAN with a U missed measured ones by 0.5 eV on average, and was about as often too wide as too narrow.", "r²SCAN+U can choose the wrong magnetic order, or give one to a crystal that really has none."], "caution": "Some of these results are doubtful; see the notes after them.", "values": {"electron_mass_mₑ": 9.3, "electron_masses_by_direction_mₑ": {"along b": 6.5, "along a": 11, "along c": 12}, "electron_density_of_states_mass_mₑ": 6.0, "effective_density_of_conduction_states_at_300_K_per_cm3": 3.7e+20, "distance_to_the_next_conduction_band_of_its_spin_eV": 0.0, "hole_mass_mₑ": 17, "hole_masses_by_direction_mₑ": {"along a": 12, "along b": 23, "along c": 24}, "hole_density_of_states_mass_mₑ": 9.0, "effective_density_of_valence_states_at_300_K_per_cm3": 6.8e+20, "distance_to_the_next_valence_band_of_its_spin_eV": 0.0}, "structure": {"cell": {"a": 11.528, "b": 10.146, "c": 9.447}, "sites": [["Ba", "4a", 0, 0, 0], ["Cr", "8f", 0, 0.1826, 0.3651], ["Cr", "16g", 0.1265, 0.0838, 0.6422], ["Cr", "16g", 0.2453, 0.1642, 0.1167], ["O", "4b", 0.5, 0, 0], ["O", "8d", 0.2553, 0, 0], ["O", "8e", 0.25, 0.3164, 0.25], ["O", "8f", 0, 0.1473, 0.7577], ["O", "16g", 0.1295, 0.2367, 0.5037], ["O", "16g", 0.1308, 0.091, 0.2577]], "relaxed_in": "r²SCAN+U (U = 1 eV on Cr)", "starting_structure": "a measured one from the Crystallography Open Database"}, "ground_state": {"method": "r²SCAN+U", "program": "dft", "energy_above_hull_meV_per_atom": 39, "magnetic_order": "antiferromagnetic"}, "notes_on_the_results": {"notes": ["The gap of these bands, 0.31 eV, is well under HSE06's, 0.86, but HSE06 can overstate the gaps of such compounds, so either may be the nearer.", "The real crystal may be a metal, without these band edges.", "The magnetic cell is twice as large as the crystal's primitive cell. That folds the bands, so the next band can be the same one, brought from another wavevector.", "The remaining notes are on the crystal's structure and ground state.", "The lowest calculated mixture of competing phases rests on the fitted energy of Cr, with which that metal's compounds are usually off by 0.1 eV for each of its atoms, and seldom by over 0.3. Alloys and other metal-rich compounds of Cr are left out in r²SCAN+U, and one of them might lower the mixture.", "In its magnetic order, a distortion strains the crystal by up to 0.4% and shifts atoms by up to 0.06 Å, which is averaged out in the structure that is given."], "on_the_method": {"known_error": "We have no test on magnets or on bands as narrow as its electrons' and holes', whose masses depend strongly on the functional and the U, and whose real carriers often hop as small polarons."}}, "run_times": {"this_property": ["r²SCAN+U single point with band energies, 7 runs (104 atoms, 96 k-points, spin-polarised): from 4.2 min (bands at 24 k-points) to 14 min (bands at 160 k-points) on 16 vCPUs (AMD EPYC), summing to 75 min.", "BoltzTraP2, band interpolation and Boltzmann transport (104 atoms, 32 bands, 140 irreducible k-points): 4 s on 4 vCPUs (AMD EPYC).", "Together these used 20 vCPU-hours."]}}